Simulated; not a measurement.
{"formula": "Li4P2O8·4H2O", "space_group": "P2_1/c", "property": "Bader charges", "method": {"name": "r²SCAN, with Bader's analysis of the density", "program": "our DFT code", "known_error": "In our tests on over 100 crystals, our DFT code's and VASP's mean charges of an element differed by 0.01 e in the median, and by about 0.3 e at most, in perchlorates, where our DFT code's match a calculation with all the electrons."}, "notes": ["Sites are numbered by element in the order of the structure's list, and are given only where an element's atoms differ by 0.05 e or more.", "A Bader charge is not an oxidation state: in a salt it's usually smaller, and in an alloy it also counts how the atoms share the space.", "Our own script averages the atoms' charges, and gives any maximum of the density on a bond between two like atoms of a non-metal or metalloid to those atoms.", "The remaining notes are on the crystal's structure and ground state.", "The gap in r²SCAN is typically 20 to 30% too narrow, by our tests."], "values": {"mean_charges_e": {"Li": 0.9, "H": 0.62, "P": 3.85, "O": -1.36}, "charges_of_unlike_sites_e": {"O1": -1.6, "O2": -0.83, "O3": -1.61, "O4": -1.27, "O5": -1.25, "O6": -1.59}, "mean_basin_volumes_Å3": {"Li": 3.1, "H": 2.0, "P": 2.9, "O": 17.1}}, "structure": {"cell": {"a": 7.896, "b": 4.956, "c": 13.375, "beta": 112}, "sites": [["Li", "4e", 0.0069, 0.0561, 0.3222], ["Li", "4e", 0.3821, 0.5722, 0.2481], ["H", "4e", 0.2189, 0.0452, 0.5167], ["H", "4e", 0.2902, 0.4026, 0.4081], ["H", "4e", 0.2928, 0.6211, 0.9419], ["H", "4e", 0.483, 0.4889, 0.4187], ["P", "4e", 0.1831, 0.0499, 0.1503], ["O", "4e", 0.0664, 0.5719, 0.7056], ["O", "4e", 0.0958, 0.5482, 0.523], ["O", "4e", 0.1871, 0.1434, 0.6514], ["O", "4e", 0.2388, 0.0514, 0.4491], ["O", "4e", 0.3581, 0.5535, 0.3944], ["O", "4e", 0.3718, 0.5767, 0.6831]], "relaxed_in": "r²SCAN", "starting_structure": "a calculated one from the Materials Project"}, "ground_state": {"method": "r²SCAN", "program": "our DFT code", "energy_above_hull_meV_per_atom": 62, "magnetic_order": "none"}, "run_times": {"this_property": ["Our DFT code, r²SCAN single point with Bader charges (52 atoms, 80 k-points): 48 s on 16 vCPUs (AMD EPYC)."]}}